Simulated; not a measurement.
{"formula": "Fe4N", "space_group": "Pm-3m", "property": "relaxed structure and ground state", "method": {"name": "r²SCAN", "program": "dft", "in_general": "The crystal is relaxed with density functional theory in a plane-wave PAW code, using r²SCAN, a meta-GGA functional, with spin. DFT starts from a learned potential's guess (PET-MAD or PET-OMat) where that lies near the starting structure, and from the starting structure too where the guess goes far. A few collinear magnetic orders are tried wherever a moment survives, and the relaxation keeps the starting symmetry unless such an order lowers it. All this is at 0 K, for perfectly ordered crystals, without zero-point energy, spin–orbit coupling, a Hubbard U or long-range dispersion forces.", "caveats": ["In our tests r²SCAN made most magnetic metals' net moments too large, a few by over half. A weak moment can be several times too large, and even a large one may not be real.", "This is the accepted structure, with N in an octahedron of Fe. It has also been described in P-43m."]}, "notes": ["In our tests r²SCAN made most magnetic metals' net moments too large, a few by over half. A weak moment can be several times too large, and even a large one may not be real."], "structure": {"cell": {"a": 3.791}, "sites": [["Fe", "1a", 0, 0, 0], ["Fe", "3c", 0, 0.5, 0.5], ["N", "1b", 0.5, 0.5, 0.5]], "relaxed_in": "r²SCAN", "starting_structure": "a calculated one from the Alexandria database", "before_relaxation": {"space_group": "Pm-3m", "cell": {"a": 3.793}, "sites": [["Fe", "1a", 0, 0, 0], ["Fe", "3c", 0, 0.5, 0.5], ["N", "1b", 0.5, 0.5, 0.5]]}}, "values": {"volume_Å3_per_atom": 10.9, "density_g_per_cm3": 7.24, "formation_energy_eV_per_atom": -0.06, "cohesive_energy_eV_per_atom": 4.75, "band_gap_eV": 0.0, "magnetic_order": "ferromagnetic", "net_spin_moment_μB_per_formula_unit": 10.9, "largest_atomic_spin_moment_μB": 3.12}, "notes_on_the_results": {"notes": ["Relaxed Fe₄N: space group Pm-3m, 5 atoms in the primitive cell, 10.90 Å³ per atom, 7.24 g/cm³", "Neighbours: Fe1 has 12 Fe at 2.68 Å [cuboctahedron]. Fe2 has 2 N at 1.90 Å (180° apart) and 12 Fe at 2.68 Å. N has 6 Fe at 1.90 Å [NFe₆ octahedron].", "Formation energy: −0.060 eV per atom, from ferromagnetic bcc Fe (space group Im-3m) and N₂ molecules.", "Cohesive energy: 4.75 eV per atom, from free atoms. The elements' own are Fe 4.67, N 4.79. The calculated values leave out spin–orbit coupling.", "Magnetism: ferromagnetic, with a net moment of 10.90 μB per formula unit (μ₀M = 2.332 T). The pairs that N bridges at over 140° are Fe–N–Fe at 3.79 Å (180°). The moments within atomic spheres, whose radii are about 0.4 of each atom's shortest bond and so grow with it, are Fe1 3.12, Fe2 2.52, N 0.07 μB.", "This is the lowest state found from 11 collinear starts. On the structure relaxed from parallel spins, rougher runs with fewer k-points give the states these energies in meV per Fe, by the share of pairs that are opposed: parallel, 0; 1/3 of Fe1–Fe2 at 2.68 Å, 2/3 of Fe2–Fe2 at 2.68 Å and none of bridged Fe2–Fe2 at 3.79 Å, +123; 1/4 of Fe1–Fe2 at 2.68 Å, 1/4 of Fe2–Fe2 at 2.68 Å and half of bridged Fe2–Fe2 at 3.79 Å, +131; half of Fe1–Fe2 at 2.68 Å, half of Fe2–Fe2 at 2.68 Å and all of bridged Fe2–Fe2 at 3.79 Å, +219. With each relaxed and with the full k-points, the best other state of short period (2/3 of Fe1–Fe2 at 2.68 Å, 2/3 of Fe2–Fe2 at 2.68 Å and none of bridged Fe2–Fe2 at 3.79 Å) lies 272 meV per Fe higher. An order that turns over less often, as with two layers up and two down, or unevenly, as with one spin in four, lies closer to parallel spins, at +105 meV per Fe with the full k-points, but isn't counted as the best other state. The list leaves out further states, from +136 up.", "Band gap (r²SCAN): none, so it is a metal. The density of states at the Fermi level, averaged over about 0.1 eV, is 0.48 per eV per atom. Its spin polarisation is 60%, in favour of the minority spin."]}, "run_times": {"this_calculation": ["The learned potential PET-OMat, first guess at the structure, which DFT may not use (5 atoms): 9 s on 4 vCPUs (AMD EPYC).", "r²SCAN single point, 15 runs: from 3 s (5 atoms, 9×9×9 k-mesh, light settings) to 36 s (10 atoms, 7×7×7 k-mesh, spin-polarised, light settings) on 4 vCPUs, summing to 2.9 min.", "r²SCAN single point (20 atoms, 256 k-points, spin-polarised, light settings): 13 s on 16 vCPUs (Intel Xeon).", "r²SCAN relaxation, 2 runs (5 atoms, 686 k-points, spin-polarised): 7 s (5 steps) and 15 s (6 steps) on 4 vCPUs (AMD EPYC).", "r²SCAN relaxation (10 atoms, 384 k-points, spin-polarised, 7 steps): 16 s on 16 vCPUs (AMD EPYC).", "r²SCAN single point, 3 runs (5 atoms, spin-polarised): from 10 s to 52 s (both of those: 9×9×9 k-mesh, light settings) on 4 vCPUs, summing to 87 s.", "r²SCAN relaxation (5 atoms, 686 k-points, spin-polarised, 8 steps): 81 s on 4 vCPUs (AMD EPYC).", "r²SCAN single point with band energies (5 atoms, 1,458 k-points, bands at 140 k-points, spin-polarised): 15 s on 4 vCPUs (AMD EPYC).", "Together these used 33 vCPU-minutes."]}}